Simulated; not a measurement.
{"formula": "Be5Te3Se2", "space_group": "I-4m2", "property": "surface energy and band edges", "of": {"face": "(1 0 1)", "terminations": ["Be, with Te at 0.20 Å, Be at 0.82 Å and Se at 0.99 Å beneath it as cut", "Se, with Be at 0.17 Å and Te at 0.72 Å beneath it as cut"]}, "method": {"name": "r²SCAN on a slab", "program": "dft"}, "notes": ["The cut breaks 5.6 Be–Te (2.42 Å) and 3.8 Be–Se (2.29 Å) bonds per nm², for the two new faces together.", "The slab's two sides differ, so its energy and stress are their means, and any pair of numbers is in the order of the terminations.", "The slab is bare and stoichiometric. A learned potential (PET-OMat) chose its cut.", "The values leave out spin–orbit coupling.", "The remaining notes are on the crystal's structure and ground state.", "The gap in r²SCAN is typically 20 to 30% too narrow, by our tests.", "With spin–orbit coupling a gap in r²SCAN is usually too narrow, so it needn't be nearer the real one than the gap without."], "caution": "Some of these results are doubtful; see the notes after them.", "values": {"mean_surface_energy_J_per_m2": null, "ionisation_energy_eV": null, "electron_affinity_eV": null}, "structure": {"cell": {"a": 3.871, "c": 27.197}, "sites": [["Be", "2a", 0, 0, 0], ["Be", "4e", 0, 0, 0.1968], ["Be", "4e", 0, 0, 0.4098], ["Te", "2c", 0, 0.5, 0.25], ["Te", "4f", 0, 0.5, 0.6437], ["Se", "4f", 0, 0.5, 0.0451]], "relaxed_in": "r²SCAN", "starting_structure": "a calculated one, made by putting other elements into a structure from the Materials Project or the Crystallography Open Database and relaxing it with the learned potential PET-OMat", "slab": {"atoms": 50, "thickness_A": 19.2, "surface_cell": {"a": 3.87, "b": 13.87, "gamma": 98.0}}}, "ground_state": {"method": "r²SCAN", "program": "dft", "energy_above_hull_meV_per_atom": 34, "magnetic_order": "none"}, "notes_on_the_results": {"notes": ["As cut, the slab has an electric field inside, from a polar cut or from charge that passes between its sides, and it wasn't relaxed. Another termination of this face needn't have one. Such a field tilts a slab's levels, and makes its energy depend on its thickness. So its figures are unreliable, and none is given as a value."], "on_the_method": {"known_error": "None applies, since it gives no value."}}, "run_times": {"this_property": ["The learned potential PET-OMat, first guess at the structure, which DFT may not use (10 atoms): 9 s on 4 vCPUs (Intel Xeon).", "The learned potential PET-OMat, screening and relaxations of candidate slabs, 4 runs (at most 128 atoms): from 24 s (1 face) to 4.5 min (14 faces) on 16 vCPUs, summing to 6.8 min.", "r²SCAN relaxation in a fixed cell, 5 runs (cell with vacuum): from 13 s (40 atoms, 9 k-points, 2 steps) to 52 s (90 atoms, 5 k-points, 5 steps) on 16 vCPUs (AMD EPYC), summing to 3.0 min.", "r²SCAN relaxation in a fixed cell (20 atoms, 9 k-points, cell with vacuum, 6 steps): 36 s on 4 vCPUs (AMD EPYC).", "r²SCAN single point, 12 runs: from 15 s (40 atoms, 16 k-points, cell with vacuum) to 1.9 min (50 atoms, 56 k-points, cell with vacuum) on 16 vCPUs (AMD EPYC), summing to 8.5 min.", "r²SCAN single point, 6 runs: from 15 s (10 atoms, 104 k-points) to 30 s (20 atoms, 16 k-points, cell with vacuum) on 4 vCPUs (AMD EPYC), summing to 1.9 min.", "r²SCAN single point with band energies, 3 runs (cell with vacuum): from 46 s (40 atoms, 16 k-points, bands at 28 k-points) to 2.5 min (90 atoms, 8 k-points, bands at 13 k-points) on 16 vCPUs (AMD EPYC), summing to 5.6 min.", "r²SCAN single point with band energies (10 atoms, 49 k-points, bands at 1 k-point): 7 s on 4 vCPUs (AMD EPYC).", "HSE06 single point with band energies (10 atoms, 49 k-points, bands at 3 k-points): 12 s on 16 vCPUs (AMD EPYC).", "HSE06 single point, 3 runs (cell with vacuum): from 25 s (20 atoms, 9 k-points) to 3.2 min (60 atoms, 4 k-points) on 16 vCPUs (AMD EPYC), summing to 5.7 min.", "Together these used 8.1 vCPU-hours.", "These runs were for 5 cuts of its faces together."]}}